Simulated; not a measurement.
{"formula": "Rb3La2AcTe6", "space_group": "C2/m", "property": "band gap", "method": {"name": "HSE06, without phonons or spin–orbit coupling, but for the values that name the coupling", "program": "dft", "known_error": "In our tests on 150 semiconductors to which it gave 1 to 4 eV, HSE06 missed the measured gap by 0.3 eV on average, and was up to about 1 eV too narrow in ionic ones."}, "notes": ["HSE06's band edges were sought on its k-mesh, at points where the ground state's bands lie at or near their edges, and where its own levels pointed to a narrower gap. So a place that symmetry doesn't fix is usually taken from those bands, and is only rough.", "The change that spin–orbit coupling makes to the gap is from HSE06 made self-consistent with it.", "In our tests on 16 gaps under 4 eV, HSE06 with the coupling was 0.2 eV narrower than measured on average, and it can be 1 eV narrower in an ionic crystal.", "Coordinates of k are in the reciprocal axes of the conventional cell."], "values": {"band_gap_eV": 2.34, "gap_type": "indirect", "valence_top_at": "Γ", "conduction_bottom_at": "zone-boundary point k = (0, 1, 0)", "least_direct_gap_eV": 2.66, "least_direct_gap_at": "near k = (0.03, 0.89, −0.03)", "band_gap_with_spin_orbit_eV": 2.03, "least_direct_gap_with_spin_orbit_eV": 2.53}, "structure": {"cell": {"a": 8.24, "b": 14.273, "c": 8.861, "beta": 108.07}, "sites": [["Rb", "2a", 0, 0, 0], ["Rb", "4g", 0, 0.3351, 0], ["La", "4h", 0, 0.1669, 0.5], ["Ac", "2d", 0, 0.5, 0.5], ["Te", "4i", 0.23, 0, 0.7118], ["Te", "8j", 0.2412, 0.3298, 0.7125]], "relaxed_in": "r²SCAN+rVV10", "starting_structure": "a calculated one from the Alexandria database"}, "ground_state": {"method": "r²SCAN+rVV10", "program": "dft", "energy_above_hull_meV_per_atom": 2, "band_gap_eV": 2.02, "band_gap_with_spin_orbit_eV": 1.76, "magnetic_order": "none"}, "run_times": {"this_property": ["HSE06 single point with band energies, 2 runs (12 atoms): 19 s (3×3×3 k-mesh, bands at 8 k-points) and 19 s (8 k-points, bands at 1 k-point) on 32 vCPUs.", "HSE06+SOC single point with band energies (12 atoms, 8 k-points, bands at 1 k-point): 18 min on 32 vCPUs (Intel Xeon).", "Together these used 10 vCPU-hours."]}}